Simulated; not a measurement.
{"formula": "K3Tl3CoO8", "space_group": "R-3m", "property": "relaxed structure and formation energy", "method": {"name": "r²SCAN", "program": "our DFT code", "known_error": "On oxides and halides in our tests, it missed measured formation enthalpies by 0.07 eV per atom and volumes by 1% on average. Its competing phases and elements may have used any of our builds. Put on one zero, their energies agreed within 0.13 meV per atom in nine of ten, but about one magnetic run in fifty ended in another state."}, "notes": ["A learned potential took the relaxation's first steps, and DFT finished it. No distortion of lower symmetry was looked for, except any that an order of spins or orbitals brings, so the crystal may be unstable against one.", "The values with spin–orbit coupling rest on a further run, with no atom moved and the spins started along c. All the others leave it out. In our tests on six compounds, our DFT code and VASP differed by 0.01 eV per atom on average in the coupling's effect on the formation energy.", "The hull is built from a list of measured and predicted phases of these elements, in the same method. Most of those were relaxed by a learned potential and then loosely by DFT, which in a few left the potential's cell as it was.", "In our tests the cohesive energies of 22 transition metals missed by 0.4 eV per atom on average, and a compound carries its elements' errors in proportion.", "Without spin–orbit coupling, which lowers free atoms of Tl, Pb, Bi and Po, the cohesive energy is too high.", "A label such as O1 counts that element's sites, in the structure's order.", "Our list of phases has no other structure of this formula, so none was compared.", "r²SCAN can choose the wrong magnetic order, or give one to a crystal that really has none."], "caution": "Some of these results are doubtful; see the notes after them.", "values": {"formation_energy_eV_per_atom": -1.125, "energy_above_hull_meV_per_atom": 71, "cohesive_energy_eV_per_atom": 3.54, "band_gap_eV": 0.35, "gap_is_direct": false, "least_direct_gap_eV": 0.44, "density_g_per_cm3": 6.52, "volume_Å3_per_atom": 15.58, "magnetic_order": "ferromagnetic", "kind_of_order_is_decided_in_this_method": false, "net_moment_μB_per_formula_unit": 1.0, "formation_energy_with_spin_orbit_eV_per_atom": -1.107, "band_gap_with_spin_orbit_eV": 0.33, "dimensions_of_bonding": 3, "is_polar": false, "nearest_neighbours_Å": {"Co–O": 1.92, "Tl–O": 2.26, "K–O": 2.67}, "neighbours": {"K": "6 O (2 at 2.67 and 4 at 2.71 Å)", "Tl": "6 O (2 at 2.26 and 4 at 2.32 Å) [TlO₆ octahedron, angles 69 to 111°]", "Co": "6 O at 1.92 Å [CoO₆ octahedron, angles 87 to 93°]", "O1": "3 Tl at 2.26 Å and 3 K at 2.67 Å", "O2": "1 Co at 1.92 Å, 2 Tl at 2.32 Å and 2 K at 2.71 Å"}, "shortest_distances_of_other_pairs_Å": {"K–K": 3.31, "Tl–Tl": 3.31, "Tl–Co": 3.31, "K–Tl": 3.63, "K–Co": 3.63}, "lowest_mixture_of_other_formulas": [{"formula": "KTlO2", "space_group": "R-3m", "share_of_atoms": 0.622, "formation_energy_eV_per_atom": -1.182, "structure_is_from": "the Materials Project"}, {"formula": "KCo2O4", "space_group": "Pmmn", "share_of_atoms": 0.233, "formation_energy_eV_per_atom": -1.469, "structure_is_from": "the Materials Project"}, {"formula": "Tl2O3", "space_group": "Ia-3", "share_of_atoms": 0.111, "formation_energy_eV_per_atom": -0.783, "structure_is_from": "the Materials Project"}, {"formula": "KO2", "space_group": "P2_1/c", "share_of_atoms": 0.033, "formation_energy_eV_per_atom": -0.941, "structure_is_from": "the Materials Project"}], "energy_above_that_mixture_meV_per_atom": 71}, "structure": {"cell": {"a": 6.611, "c": 18.528}, "sites": [["K", "9d", 0.5, 0, 0.5], ["Tl", "9e", 0.5, 0, 0], ["Co", "3a", 0, 0, 0], ["O", "6c", 0, 0, 0.2678], ["O", "18h", 0.141, 0.859, 0.0566]], "relaxed_in": "r²SCAN", "before_relaxation": {"source": "a calculated one from the Alexandria database", "space_group": "R-3m", "cell": {"a": 6.71, "c": 18.765}, "sites": [["K", "9d", 0.5, 0, 0.5], ["Tl", "9e", 0.5, 0, 0], ["Co", "3a", 0, 0, 0], ["O", "6c", 0, 0, 0.2676], ["O", "18h", 0.1413, 0.8587, 0.0569]]}}, "notes_on_the_results": {"notes": ["Through its 6 O, Tl shares edges with 4 Tl and 2 Co. Through its 6 O, Co shares edges with 6 Tl. That count leaves out K.", "The formation energy is relative to bcc K, hcp Tl, ferromagnetic fcc Co (lower in r²SCAN than its usual form) and O₂ molecules.", "The magnetic order is undecided, since the lowest states are too close to rank with confidence.", "The gap depends on the order: in r²SCAN and on the same k-points, another state, with opposed spins and no net moment, has a gap that is 0.13 eV wider.", "The band gap is indirect, from the zone-boundary point k = (0, 0, 1.5) to Γ. Both edges of the gap belong to the minority spin. The least direct gap within one spin lies at Γ. Here k is in the reciprocal axes of the conventional cell.", "Spin–orbit coupling changes the gap by at most a third, and on average narrows the direct gaps by under a third of the least one, so the bands are taken not to be inverted by it.", "Without a U, the gap in r²SCAN of a compound with moments on an open d shell can be several times too narrow."]}, "run_times": {"relaxation_and_ground_state": ["The learned potential PET-OMat, first guess at the structure, which DFT may not use (15 atoms): 9 s on 4 vCPUs (Intel Xeon).", "Our DFT code, r²SCAN single point (15 atoms, 50 k-points, spin-polarised): 33 s on 4 vCPUs (Intel Xeon).", "Our DFT code, r²SCAN single point, 2 runs (30 atoms, spin-polarised, light settings): 12 s (50 k-points) and 28 s (49 k-points) on 16 vCPUs (Intel Xeon).", "Our DFT code, r²SCAN relaxation, 2 runs (spin-polarised): 13 s (15 atoms, 108 k-points, 6 steps) and 74 s (30 atoms, 48 k-points, 14 steps) on 16 vCPUs (Intel Xeon).", "Our DFT code, r²SCAN single point, 9 runs (spin-polarised): from 10 s (15 atoms, 200 k-points) to 33 s (30 atoms, 100 k-points) on 16 vCPUs, summing to 2.7 min.", "Our DFT code, r²SCAN single point, 6 runs (15 atoms, light settings): from 11 s (108 k-points) to 28 s (128 k-points, spin-polarised) on 4 vCPUs (Intel Xeon), summing to 2.0 min.", "Our DFT code, r²SCAN relaxation (15 atoms, 196 k-points, spin-polarised, 8 steps): 84 s on 16 vCPUs (Intel Xeon).", "Our DFT code, r²SCAN single point with band energies, 2 runs (15 atoms, 196 k-points, spin-polarised): 10 s (bands at 13 k-points) and 23 s (bands at 65 k-points) on 16 vCPUs (Intel Xeon).", "Our DFT code, r²SCAN single point with band energies (15 atoms, 4×4×4 k-mesh, bands at 11 k-points, spin-polarised): 26 s on 4 vCPUs (Intel Xeon).", "Our DFT code, r²SCAN+SOC single point with band energies, 2 runs (15 atoms, 4×4×4 k-mesh): 17 s (bands at 11 k-points) and 20 s (with a search for the band edges over many further k-points) on 16 vCPUs (Intel Xeon).", "Together these used 2.2 vCPU-hours."]}}